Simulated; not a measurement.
{"material": "amorphous Si₈₄Ta₁₆ oxynitride with 26% N", "family": "silicate, aluminate and oxynitride glasses", "design": {"Al": 0, "Mg": 0, "Sr": 0, "La": 0, "Y": 0, "Sc": 0, "Ta": 16, "Ti": 0, "nitrogen": 26}, "nominal_atomic_percent": {"Si": 29.57, "Ta": 5.63, "O": 47.95, "N": 16.85}, "method": "A learned potential (a NEP fitted to r²SCAN) cooled 16 melts of about 400 atoms from 4102 K at 7 K/ps in LAMMPS. Anions were kept from pairing in the melts, and any percentage of N in the name is of the anions. The densities and neighbours are the potential's, at 300 K, over the 16 that stayed amorphous. The mean coordination counts the anions around a cation, which lie within 2.1 Å of Si and 2.6 Å of Ta, or 0.1 Å more for nitrogen. The neighbours are counted in the same way. The rest are means over small cells, which the potential quenched faster. r²SCAN in the DFT code relaxed the atoms without spin, in a cell whose volume the potential had set, and HSE06 was run on the result. A gap lies between a cell's highest filled and lowest empty levels at Γ, so tail and defect states count. The formation energy is from the elements' crystals and O₂ and N₂ molecules, with no correction. The quench is many orders of magnitude faster than any real melt's, and the glass has no hydrogen or pores, so a deposited film may be denser or lighter. This composition may crystallise, unmix or lose nitrogen when it is really melted.", "check_against_measurements": {"summary": "This method's density was compared with 56 measurements on bulk silicate, aluminate and oxynitride glasses, of which 23 were new after the potential's last refit. It was 4% low on average and 11% low at worst, in the only glass with Ta, and a change between two glasses was off by 3.7% (root mean square). Only one glass had Ti, and every one with nitrogen also had Mg, Sr, Sc, Y or La. The number density is the same quantity over the known mean mass, so it has the same errors. No deposited film was compared, and nor was any gap, formation energy or coordination number.", "properties": {"density": {"bar": "met", "least_change_taken_as_resolved": "8%"}, "number density": {"bar": "met", "least_change_taken_as_resolved": "8%"}}}, "density_g_per_cm3": {"mean": 3.406, "standard_error": 0.01}, "atoms_per_nm3": {"mean": 71.879, "standard_error": 0.205}, "mean_coordination": {"mean": 4.15, "standard_error": 0.005}, "formation_energy_ev_per_atom": {"mean": -2.332, "standard_error": 0.017}, "r2scan_gap_ev": {"mean": 2.544, "standard_error": 0.156}, "hse06_gap_ev": {"mean": 3.48, "standard_error": 0.167}, "each_glass_density_g_per_cm3": [3.448, 3.377, 3.445, 3.38, 3.374, 3.336, 3.365, 3.454, 3.386, 3.433, 3.414, 3.38, 3.38, 3.406, 3.426, 3.492], "neighbours": {"Si": {"O": {"number": 2.72, "distance_angstrom": 1.632}, "N": {"number": 1.285, "distance_angstrom": 1.736}}, "Ta": {"O": {"number": 3.036, "distance_angstrom": 1.961}, "N": {"number": 1.873, "distance_angstrom": 2.021}}}, "small_cells": {"asked": 6, "relaxed": 6, "with_hse06": 6, "whose_relaxation_ended_early": 0, "with_crystalline_order": 0}, "run_times": ["a learned potential's quench at 7 K/ps in LAMMPS, 4 melts to a run, 4 runs (398 to 403 atoms): 3,534 to 4,655 s each on 4 vCPUs (AMD EPYC).", "a learned potential's quench of 6 small cells in LAMMPS (82 atoms): 228 s on 4 vCPUs (AMD EPYC).", "r²SCAN relaxation, 6 runs (77 to 82 atoms): 26 to 93 s each on 16 vCPUs (AMD EPYC, Intel Xeon).", "r²SCAN single point, 6 runs (77 to 82 atoms): 5 to 28 s each on 16 vCPUs (AMD EPYC, Intel Xeon).", "HSE06 single point, 6 runs (77 to 82 atoms): 12 to 44 s each on 16 vCPUs (AMD EPYC, Intel Xeon)."]}